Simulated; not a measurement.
{"formula": "MgAg3Sn2", "space_group": "Cmcm", "property": "orbital make-up of the electronic states", "method": {"name": "r²SCAN, with Löwdin's projections of the states", "program": "our DFT code", "known_error": "In our tests on 61 crystals, our DFT code and VASP agreed within 0.05 eV on a centre and 1 point on a share nine times in ten, but another choice of orbitals often changes a share by 10 to 60% of itself, and typically moves a centre by 0.1 eV, or by 0.3 for an early metal's d and 0.7 for a metal's p."}, "notes": ["Our DFT code projects the states on free atoms' orbitals, made orthogonal by Löwdin's method, and our own script averages over energy, so counts and shares are approximate.", "A shell's centre is the mean energy of the middle 80% of its filled states, over all its element's atoms, and its marks are the means around their 10% and 90% points. Its count includes its share of the bonds, so a formally empty shell has one too.", "Energies are from the Fermi level, and states are counted down to −12 eV, or −17 for Sn 5s and Sn 5p. A shell may have gaps between its marks, so its centre is a mean and needn't be a level. Weight in a distant band can pull a mark far out, and the centre too.", "Densities of states are of both spins, and are converged to about 5%, except beside narrow peaks and in dips. Those at the Fermi level are averaged over about 0.1 eV, so beside a steep edge they take in its tail.", "The rest of the states lies in shells that aren't named, such as most elements' outer s, or in no orbital, as between the atoms. Most metals' empty p shells aren't projected on, so their neighbours' counts and shares take in part of that weight.", "These states are calculated without spin–orbit coupling, which would split Sn 5p.", "The remaining notes are on the crystal's structure and ground state.", "r²SCAN puts grey tin, the reference for Sn, about 0.1 eV per atom too far below white tin, the metal (against the real difference in Mehl et al., arXiv:2010.07168). So a metal's formation energy can be about 0.1 eV too high for each Sn atom, as our fit to measured intermetallics also finds, with a wide scatter. That changes its energy above the hull only where elemental Sn is a competing phase."], "structure": {"cell": {"a": 10.259, "b": 8.819, "c": 5.639}, "sites": [["Mg", "4c", 0, 0.2798, 0.25], ["Ag", "4a", 0, 0, 0], ["Ag", "8e", 0.3449, 0, 0], ["Sn", "8g", 0.1662, 0.7876, 0.25]], "relaxed_in": "r²SCAN", "starting_structure": "a calculated one from the Alexandria database"}, "values": {"filled_shells": {"Ag 4d": {"electrons_per_atom": 9.8, "centre_eV": -5.27, "lower_mark_eV": -6.2, "upper_mark_eV": -4.3}, "Sn 5s": {"electrons_per_atom": 1.7, "centre_eV": -7.18, "lower_mark_eV": -9.6, "upper_mark_eV": -1.9}, "Sn 5p": {"electrons_per_atom": 3.0, "centre_eV": -3.13, "lower_mark_eV": -6.6, "upper_mark_eV": -0.6}}, "states_at_the_fermi_level_per_eV_per_atom": 0.32, "mean_states_per_eV_per_atom_in_ranges_from_the_fermi_level": {"−1.5 to 0 eV": 0.34, "−0.3 to 0 eV": 0.35, "0 to 0.3 eV": 0.31, "0 to 1.5 eV": 0.34}, "shares_at_the_fermi_level_percent": {"Sn 5p": 48, "Sn 5s": 8, "Ag 4d": 6, "the rest": 38}, "states_at_the_fermi_level_per_eV_per_atom_of_its_element": {"Ag 4d": 0.041, "Sn 5s": 0.075, "Sn 5p": 0.46}}, "ground_state": {"method": "r²SCAN", "program": "our DFT code", "energy_above_hull_meV_per_atom": 118, "magnetic_order": "none"}, "notes_on_the_results": {"notes": ["Within 1.5 eV of the Fermi level the density of states, per eV and atom and averaged over about 0.1 eV, is highest (0.39) at +1.20 eV. Within 1.5 eV of the Fermi level it is lowest (0.27) at +0.40 eV."]}, "run_times": {"this_property": ["Our DFT code, r²SCAN single point with density of states (12 atoms, 252 k-points, 1,200-point k-mesh for the density of states): 79 s on 16 vCPUs (Intel Xeon)."]}}